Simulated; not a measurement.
{"material": "amorphous As₃₇Te₃₅Se₂₈", "family": "selector and phase-change alloys", "design": {"base": "As", "second": "Te", "second_percent": 35, "third": "Se", "third_percent": 28, "fourth": null, "fourth_percent": 0}, "nominal_atomic_percent": {"As": 37.0, "Se": 28.0, "Te": 35.0}, "method": "One cell of this glass, which learned potentials quenched from the melt and DFT then relaxed. One cell's values scatter about the glass's. The melts were cooled under a load, which was chosen to bring six trial glasses near their measured densities. So fast a quench leaves more disorder than a real glass has, and the composition may really crystallise or unmix. VASP then calculated the cells in r²SCAN+rVV10 at one k-point, without spin. A cell counts as relaxed if no force is over 0.15 eV/Å. A learned potential proposes how the ions follow a strain or a field, and directions in which it slides are pinned. That can leave one cell's modulus a fifth too high. The moduli are Voigt's averages, an upper bound. Neighbours are counted within 0.4 Å of the sum of their covalent radii but not across four-membered rings, and their means are over the atoms. The mean bond length averages each kind of bond's median. The formation energy is from the elements' crystals and molecules, whose runs had their own cutoff and k-meshes, with no correction. The electrons' responses are plain r²SCAN's. The spectrum is of independent electrons on a finer mesh, with the empty bands raised by HSE06's shift. Tauc's line is fitted where α is 100,000 to 400,000 per cm. The index is at 1550 nm, from that spectrum alone. The index leaves out the defects' absorption, below the Tauc gap or under 0.25 eV in r²SCAN. A nearly gapless cell's index can be a fifth from the others'.", "check_against_measurements": {"summary": "Against measurements on chalcogenide films and glasses, this method's mean error, and its root-mean-square error in a change, were: density 3% low and 4% (32 cases, and 1 with no value); Young's modulus 14% low and 20% (32 cases); index 7% high and 11% (18 cases); dielectric constant κ 4% high and 24% (8 cases, and 2 with no value); Tauc gap 22% low and 29% (27 cases). Over amorphous materials of all sorts, they were 1% high and 2% for 50 bond lengths, and 1% high and 13% for 53 coordination numbers. Between like materials the Tauc gap did no better than predicting no change. There were too few cases to judge dielectric constant κ. No formation energy or thermal conductivity was compared.", "properties": {"density": {"bar": "met", "least_change_taken_as_resolved": "10%"}, "Young's modulus": {"bar": "missed, with an error in a change of 20%, against a bar of 13% and 44% for predicting no change", "least_change_taken_as_resolved": "22%"}, "refractive index": {"bar": "missed, with an error in a change of 11%, against a bar of 3.5% and 22% for predicting no change", "least_change_taken_as_resolved": "13%"}, "mean bond length": {"bar": "missed, with an error in a change of 2.7% among films, against a bar of 2% and 22% for predicting no change", "least_change_taken_as_resolved": "4%"}, "mean coordination number": {"bar": "missed, with an error in a change of 13% (15% among films), against a bar of 10% and 69% for predicting no change", "least_change_taken_as_resolved": "17%"}}, "failed": {"Tauc gap, between like materials": "an error in a change of 29%, against a bar of 9% and 24% for predicting no change"}}, "atoms_in_the_cell": {"As": 36, "Se": 27, "Te": 34}, "density_g_per_cm3": 4.999, "youngs_modulus_gpa": 18.834, "mean_coordination": 2.371, "mean_bond_length_angstrom": 2.561, "formation_energy_ev_per_atom": 0.046, "bulk_modulus_gpa": 13.097, "shear_modulus_gpa": 7.472, "failures": [], "structure_from_the_learned_potential": {"cubic_cell_side_angstrom": 14.406, "positions_angstrom": {"As": [[11.317, 6.335, 11.656], [6.763, 8.853, 8.628], [11.313, 12.649, 6.154], [12.551, 10.432, 2.793], [6.244, 10.622, 13.534], [0.554, 7.401, 6.456], [8.658, 12.747, 8.765], [4.714, 4.171, 2.325], [11.559, 11.369, 0.693], [6.15, 12.052, 11.437], [4.259, 0.058, 2.274], [11.51, 4.433, 7.126], [14.206, 1.89, 12.787], [10.063, 9.416, 7.371], [12.718, 13.309, 11.686], [5.68, 5.418, 4.226], [2.519, 7.223, 11.58], [12.338, 4.746, 0.246], [0.006, 12.164, 13.063], [13.646, 1.858, 5.457], [7.537, 6.432, 2.945], [2.785, 5.717, 1.868], [9.992, 1.604, 7.001], [4.943, 8.556, 3.614], [3.217, 9.417, 7.681], [5.769, 1.532, 4.794], [8.417, 4.225, 0.251], [9.176, 1.21, 12.485], [6.954, 9.954, 4.167], [5.297, 14.205, 12.446], [0.376, 6.109, 12.306], [1.382, 8.942, 2.888], [2.979, 11.639, 5.203], [12.157, 6.467, 8.352], [9.636, 9.794, 0.528], [3.233, 2.522, 14.18]], "Se": [[12.613, 8.005, 2.78], [11.815, 8.03, 6.532], [7.059, 0.98, 13.616], [6.457, 1.077, 2.482], [3.53, 10.059, 2.402], [1.291, 5.393, 3.795], [13.318, 7.667, 11.214], [12.261, 0.824, 7.178], [0.427, 11.034, 2.122], [9.059, 3.069, 10.9], [8.288, 7.976, 4.646], [4.606, 9.185, 9.662], [10.136, 6.87, 9.593], [10.227, 10.613, 5.3], [6.151, 7.879, 1.634], [1.544, 4.058, 0.605], [8.089, 11.64, 0.319], [1.139, 8.446, 8.538], [9.826, 0.428, 9.137], [8.475, 12.48, 11.17], [0.822, 9.466, 5.194], [1.706, 0.735, 13.796], [12.919, 10.278, 13.445], [0.385, 4.451, 10.547], [10.013, 2.453, 14.348], [12.496, 0.366, 13.644], [1.245, 0.746, 6.238]], "Te": [[1.113, 13.284, 4.315], [5.108, 12.92, 4.282], [6.22, 1.549, 9.758], [12.213, 13.473, 3.79], [13.44, 11.642, 7.379], [10.576, 3.019, 3.628], [4.32, 5.689, 8.961], [14.227, 0.645, 10.438], [4.389, 12.792, 0.139], [4.309, 6.184, 13.186], [3.455, 1.411, 9.605], [13.788, 6.898, 0.745], [9.603, 14.048, 2.971], [8.019, 5.058, 12.153], [3.418, 2.639, 3.985], [11.523, 10.835, 9.152], [6.319, 13.798, 8.024], [1.518, 11.086, 11.222], [2.751, 12.016, 7.811], [2.552, 9.34, 13.119], [10.904, 5.52, 4.805], [10.026, 9.234, 12.378], [3.294, 3.477, 7.615], [8.411, 14.234, 5.545], [12.984, 3.015, 2.244], [10.208, 5.983, 1.056], [14.085, 3.982, 6.945], [3.924, 3.712, 11.81], [12.242, 3.893, 10.711], [2.808, 6.142, 5.752], [6.613, 6.488, 7.459], [7.331, 3.645, 5.208], [7.392, 8.432, 12.28], [6.26, 10.628, 6.622]]}}, "structure_relaxed_by_dft": {"cubic_cell_side_angstrom": 14.495, "positions_angstrom": {"As": [[11.479, 6.495, 11.75], [6.784, 8.897, 8.484], [11.335, 12.741, 6.159], [12.732, 10.435, 2.942], [6.443, 10.659, 13.63], [0.62, 7.352, 6.514], [8.518, 12.761, 8.663], [4.816, 4.123, 2.38], [11.716, 11.354, 0.82], [6.225, 12.095, 11.554], [4.242, 0.144, 2.191], [11.499, 4.482, 7.191], [14.203, 1.987, 13.01], [10.192, 9.468, 7.443], [12.679, 13.477, 11.877], [5.735, 5.362, 4.339], [2.524, 7.351, 11.699], [12.439, 4.834, 0.284], [14.464, 12.299, 13.112], [13.603, 1.849, 5.593], [7.677, 6.288, 3.06], [2.963, 5.791, 1.935], [9.872, 1.624, 6.914], [4.995, 8.344, 3.425], [3.248, 9.417, 7.59], [5.777, 1.444, 4.856], [8.51, 4.344, 0.203], [9.246, 1.346, 12.483], [6.949, 9.817, 4.05], [5.435, 14.314, 12.535], [0.401, 6.191, 12.466], [1.416, 8.883, 2.87], [2.806, 11.775, 5.069], [12.28, 6.502, 8.393], [9.783, 9.782, 0.52], [3.261, 2.626, 14.35]], "Se": [[12.833, 8.013, 2.917], [11.932, 8.085, 6.554], [7.221, 0.951, 13.742], [6.462, 1.087, 2.52], [3.613, 9.932, 2.304], [1.456, 5.479, 3.848], [13.513, 7.744, 11.26], [12.143, 0.869, 7.29], [0.499, 11.03, 2.19], [9.036, 3.214, 10.913], [8.419, 7.982, 4.639], [4.671, 9.29, 9.585], [10.307, 7.035, 9.669], [10.201, 10.692, 5.372], [6.384, 7.646, 1.558], [1.627, 4.221, 0.64], [8.277, 11.673, 0.334], [1.198, 8.471, 8.567], [9.43, 0.498, 9.056], [8.527, 12.469, 11.101], [1.052, 9.379, 5.231], [1.69, 0.864, 13.927], [13.078, 10.335, 13.596], [0.414, 4.374, 10.831], [10.134, 2.604, 14.322], [12.561, 0.349, 13.889], [1.127, 0.748, 6.372]], "Te": [[0.926, 13.476, 4.417], [4.992, 12.946, 4.151], [6.39, 1.445, 9.599], [12.135, 13.583, 3.772], [13.512, 11.712, 7.191], [10.526, 3.101, 3.634], [4.301, 5.733, 9.144], [14.141, 0.813, 10.641], [4.556, 12.911, 0.124], [4.35, 6.31, 13.254], [3.58, 1.465, 9.782], [13.896, 6.997, 0.752], [9.469, 14.132, 2.998], [8.145, 5.245, 12.209], [3.478, 2.642, 4.076], [11.68, 10.986, 9.095], [6.047, 13.561, 8.202], [1.424, 11.2, 11.218], [2.686, 12.03, 7.673], [2.619, 9.565, 13.093], [10.909, 5.581, 4.877], [10.262, 9.465, 12.446], [3.255, 3.502, 7.836], [8.442, 14.191, 5.592], [12.982, 3.142, 2.32], [10.304, 6.081, 1.092], [14.078, 4.031, 6.966], [3.942, 3.83, 11.957], [12.314, 4.027, 10.805], [2.902, 6.13, 5.914], [6.665, 6.372, 7.708], [7.336, 3.538, 5.339], [7.614, 8.597, 12.264], [6.113, 10.564, 6.43]]}}, "run_times": ["melt and quench on a learned NEP in LAMMPS, and an anneal on PET-MAD-S 1.6, 6 runs (97 to 103 atoms): 909 to 1,019 s each on 4 vCPUs (AMD EPYC).", "r²SCAN+rVV10 relaxation in VASP, 6 runs (97 to 103 atoms): 550 to 4,424 s each on 16 vCPUs (AMD EPYC, Intel Xeon).", "r²SCAN response to a field in VASP, 4 runs (97 to 103 atoms): 1,950 to 2,925 s each on 16 vCPUs (AMD EPYC, Intel Xeon).", "r²SCAN+rVV10 force constants in VASP, 4 runs (97 to 103 atoms): 756 to 966 s each on 16 vCPUs (AMD EPYC).", "r²SCAN+rVV10 elastic constants in VASP, 6 runs (97 to 103 atoms): 542 to 1,889 s each on 16 vCPUs (AMD EPYC, Intel Xeon).", "HSE06 levels in VASP, 4 runs (97 to 103 atoms): 151 to 319 s each on 16 vCPUs (AMD EPYC, Intel Xeon).", "r²SCAN optical spectrum in VASP, 4 runs (97 to 103 atoms): 415 to 866 s each on 16 vCPUs (AMD EPYC, Intel Xeon)."]}